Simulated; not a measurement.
{"material": "amorphous SiO₂/largely crystalline HfO₂ with an oxide layer of 50% Eu and 50% La", "family": "dipole layers between amorphous silica and largely crystalline hafnia", "design": {"dopant": "La", "codopant": "Eu", "share": 50}, "added_cations_1e14_per_cm2": {"Eu": 3.63, "La": 3.63}, "method": "Learned potentials made this structure. NEP89 quenched the two films, and PET-MAD relaxed them, and then, with every mass set to 25 u, melted the middle of the stack at 5000 K, held it at 3200 K for 4.5 ps, cooled it to 1400 K in 9 ps and then to 100 K, and relaxed it. r²SCAN in VASP at 420 eV (PAW, Γ point, dipole correction) then relaxed it for up to 12 steps, towards 0.12 eV/Å. Atoms tagged 0 stayed where the potentials put them, and those tagged 2 moved as one body. A threshold shift is the vacuum step of a blank, which is the same stack with a layer of HfO₂, less this stack's. The learned potential is poor for open 4f shells, so it melted Y in place of Eu, and only the DFT relaxation tells the two apart. There Eu is trivalent, with its 4f electrons held in the core, so their levels are left out of the gap. Our DFT code has no PAW file of Eu, Gd or Yb with 4f in the core, so VASP calculated these cells. The undoped ones are our DFT code's.", "check_against_measurements": "This method missed its check: for six elements, differences between mean shifts were 0.32 V off, where 0.25 was allowed and predicting no change gives 0.44. That supports a large change's direction, and not its size. The other quantities are unchecked. No measured shift was compared for Eu.", "limits": "There is no silicon channel, gate metal or fixed charge, and the layer was put at the interface by hand. The potentials have no explicit long-range electrostatics. PET-MAD's energies favour large dipoles more than r²SCAN's do, so it probably exaggerates differences between layers. The slab's free faces can set its gap. The melt's height is fixed by an assumed volume for each oxide, which the added thickness mostly repeats.", "note": "This is one small glass. Its step scatters from glass to glass by 0.6 to 1.2 V, depending on the layer, so only the mean of many is a prediction. A state's shares are of its weight inside VASP's PAW spheres, and another division would give other shares.", "zero_of_the_shifts": "The blank only adds HfO₂ to HfO₂, which should shift nothing, yet its vacuum step lies 0.26 ± 0.05 V from that of the stack with no layer, for an unknown cause. So the zero of these shifts is unsure by about that much, and those from the blank were mostly more negative than the measured ones.", "threshold_shift_of_all_cells_V": {"mean": -0.536, "standard_error": 0.068, "cells": 127, "mean_from_the_stack_with_no_layer": -0.275}, "r2SCAN": {"vacuum_step_hafnia_less_silica_eV": -1.291, "slab_gap_eV": 3.248, "highest_filled_state_shares": {"Si": 0.0, "O": 0.88, "Hf": 0.08, "La": 0.01, "Eu": 0.03}, "lowest_empty_state_shares": {"Si": 0.0, "O": 0.17, "Hf": 0.81, "La": 0.0, "Eu": 0.02}, "threshold_shift_V": 0.131, "largest_force_left_eV_per_angstrom": 0.23, "dopants": {"Eu": {"effective_coordination_number": 5.65, "oxygen_bond_angstrom": 2.372, "share_of_its_oxygens_on_Si": 0.2, "share_of_its_oxygens_on_Hf": 0.85}, "La": {"effective_coordination_number": 5.38, "oxygen_bond_angstrom": 2.454, "share_of_its_oxygens_on_Si": 0.52, "share_of_its_oxygens_on_Hf": 0.61}}, "Si_O_Si_bridges": 42, "oxygens_on_one_Si": 12, "O_O_bonds": 0}, "structure_from_the_learned_potentials": {"cell_angstrom": [10.5, 10.5, 30.0], "elements": "Si Si O O Si O Si O Si Si O O O O O O Si O O Si O O Si O O O O O Si O O O O Si O O Si Si O O Si O Si Si O O Si Si O O O O O O Si O O O O O O O Si O O Si O Si Si O O Si O O O O O O Hf O Hf O O O Hf O O O O O O O Hf O O Hf O O O Hf O Hf Hf Hf Hf O Hf O Hf Hf O Hf O O O O O Hf O O Hf Hf O O Hf Hf O O O O O O O O O Hf Hf O O O Hf O Hf Hf O La O O Eu O Eu Eu O La Eu La O O O O O O O La", "tags": "01010000111000011101111001001111111001100001110001010110001110011110111022211112211121111122122211112122122121122121211221212111121112221121111211111111111111111111", "positions_angstrom": [[4.026, 0.804, 6.321], [8.617, 8.121, 14.141], [7.85, 9.579, 5.475], [7.415, 6.205, 10.342], [6.425, 9.243, 6.232], [7.815, 1.216, 8.689], [9.622, 6.257, 6.15], [5.628, 2.714, 8.968], [4.416, 8.233, 10.867], [5.735, 4.2, 13.97], [2.834, 7.805, 10.808], [0.784, 2.546, 5.63], [5.471, 4.987, 5.681], [0.204, 5.222, 5.45], [9.85, 6.064, 7.769], [5.285, 7.636, 9.606], [6.987, 2.195, 9.726], [2.15, 1.438, 9.995], [6.724, 6.075, 7.742], [6.2, 6.339, 9.286], [10.336, 4.461, 9.874], [3.349, 3.608, 10.269], [10.308, 4.634, 11.494], [9.876, 7.841, 5.803], [8.093, 5.905, 5.64], [0.812, 1.529, 18.014], [2.8, 4.302, 5.569], [1.184, 4.244, 7.643], [9.446, 9.02, 11.276], [6.692, 1.189, 10.967], [1.452, 6.565, 9.039], [4.318, 1.688, 11.708], [9.296, 6.864, 14.841], [4.563, 3.912, 9.256], [5.3, 5.144, 9.921], [3.598, 0.368, 7.854], [8.024, 10.09, 8.598], [1.538, 8.028, 9.806], [4.763, 7.757, 12.376], [4.524, 2.376, 6.165], [1.084, 0.961, 5.933], [5.212, 10.276, 5.848], [9.383, 9.387, 6.045], [0.741, 2.825, 13.332], [8.674, 8.21, 12.469], [6.487, 4.647, 12.568], [1.238, 4.073, 6.031], [2.177, 0.593, 8.643], [4.113, 4.438, 7.822], [5.944, 10.419, 12.991], [6.049, 7.687, 5.834], [1.86, 9.473, 9.128], [2.629, 0.649, 5.452], [8.379, 9.481, 10.081], [7.518, 4.901, 11.338], [6.734, 9.429, 7.835], [9.28, 9.691, 7.65], [1.032, 0.646, 7.521], [7.646, 3.518, 10.415], [1.105, 5.414, 11.925], [0.127, 8.116, 10.611], [10.432, 10.447, 5.352], [4.257, 4.004, 6.264], [8.927, 5.262, 12.022], [10.143, 10.266, 12.05], [2.947, 2.298, 11.126], [2.14, 2.568, 12.488], [0.467, 5.274, 8.663], [5.374, 0.466, 11.606], [0.258, 1.47, 14.056], [10.164, 3.122, 12.151], [6.55, 6.152, 6.148], [5.54, 9.85, 23.836], [8.006, 8.43, 22.494], [2.99, 9.973, 23.95], [6.095, 2.608, 14.326], [9.293, 9.57, 14.651], [0.208, 1.199, 21.882], [2.585, 2.785, 18.098], [0.013, 10.001, 23.993], [9.842, 1.427, 23.64], [6.856, 10.175, 20.301], [0.194, 8.251, 21.927], [1.342, 10.14, 15.68], [9.609, 4.764, 23.507], [1.529, 2.946, 20.23], [6.145, 4.903, 15.382], [9.457, 10.42, 19.063], [4.414, 9.853, 19.612], [0.337, 4.899, 21.83], [3.101, 6.631, 23.877], [8.03, 4.579, 22.323], [5.755, 1.546, 19.88], [0.605, 3.09, 23.786], [8.475, 6.456, 23.968], [6.761, 10.035, 22.267], [9.456, 3.336, 19.774], [6.026, 1.238, 17.932], [5.392, 5.103, 21.816], [1.034, 9.989, 13.668], [5.57, 1.374, 22.031], [6.058, 8.236, 19.704], [4.245, 8.313, 23.388], [1.935, 3.086, 22.261], [10.406, 1.566, 19.746], [2.758, 8.34, 21.974], [1.646, 10.036, 22.343], [0.898, 4.092, 17.778], [4.297, 1.127, 23.641], [4.739, 10.138, 17.44], [1.53, 6.863, 20.117], [9.667, 8.106, 23.545], [0.415, 6.516, 23.849], [5.521, 8.341, 21.78], [2.835, 4.878, 22.033], [8.304, 4.238, 17.385], [5.822, 1.817, 24.648], [2.935, 8.454, 19.627], [4.134, 2.701, 19.613], [8.692, 3.036, 24.349], [6.971, 6.405, 22.45], [0.81, 4.88, 19.572], [8.081, 0.946, 22.919], [3.16, 8.629, 17.641], [4.364, 5.014, 23.542], [1.851, 8.156, 16.128], [6.692, 3.268, 20.075], [5.837, 4.999, 18.27], [0.301, 8.388, 17.464], [3.521, 3.091, 23.711], [1.473, 9.782, 20.244], [6.123, 8.647, 17.823], [7.236, 6.624, 20.324], [5.593, 6.843, 23.824], [2.775, 1.222, 22.119], [1.728, 6.54, 22.279], [8.011, 4.72, 19.242], [2.949, 4.854, 18.938], [6.053, 4.369, 24.328], [9.646, 6.02, 19.169], [5.209, 8.766, 14.145], [1.398, 8.059, 14.07], [4.71, 4.766, 19.842], [6.882, 2.884, 23.409], [3.341, 1.087, 17.222], [10.246, 5.162, 16.033], [7.024, 8.228, 14.494], [4.68, 9.833, 10.698], [10.167, 8.317, 19.532], [4.136, 4.412, 13.843], [6.787, 2.943, 16.564], [4.245, 5.592, 16.526], [3.993, 7.541, 15.176], [3.64, 1.674, 14.793], [10.014, 0.105, 16.786], [8.207, 1.022, 13.698], [8.377, 1.535, 15.845], [3.678, 3.518, 16.558], [1.952, 6.158, 16.078], [4.974, 10.298, 15.471], [4.407, 7.008, 19.747], [0.99, 3.995, 14.385], [2.902, 10.444, 13.407], [2.63, 6.178, 13.312]]}, "structure_after_r2SCAN": {"cell_angstrom": [10.5, 10.5, 30.0], "elements": "Si Si O O Si O Si O Si Si O O O O O O Si O O Si O O Si O O O O O Si O O O O Si O O Si Si O O Si O Si Si O O Si Si O O O O O O Si O O O O O O O Si O O Si O Si Si O O Si O O O O O O Hf O Hf O O O Hf O O O O O O O Hf O O Hf O O O Hf O Hf Hf Hf Hf O Hf O Hf Hf O Hf O O O O O Hf O O Hf Hf O O Hf Hf O O O O O O O O O Hf Hf O O O Hf O Hf Hf O La O O Eu O Eu Eu O La Eu La O O O O O O O La", "tags": "01010000111000011101111001001111111001100001110001010110001110011110111022211112211121111122122211112122122121122121211221212111121112221121111211111111111111111111", "positions_angstrom": [[4.026, 0.804, 6.321], [8.848, 8.07, 14.04], [7.85, 9.579, 5.475], [7.458, 6.258, 10.286], [6.425, 9.243, 6.232], [7.815, 1.216, 8.689], [9.622, 6.257, 6.15], [5.628, 2.714, 8.968], [4.479, 8.273, 10.759], [5.838, 4.134, 13.811], [2.902, 7.822, 10.742], [0.784, 2.546, 5.63], [5.471, 4.987, 5.681], [0.204, 5.222, 5.45], [9.85, 6.064, 7.769], [5.292, 7.665, 9.481], [7.017, 2.23, 9.692], [2.179, 1.443, 9.988], [6.724, 6.075, 7.742], [6.218, 6.368, 9.259], [10.367, 4.434, 9.872], [3.37, 3.626, 10.26], [10.345, 4.59, 11.495], [9.876, 7.841, 5.803], [8.093, 5.905, 5.64], [1.235, 1.494, 17.796], [2.8, 4.302, 5.569], [1.184, 4.244, 7.643], [9.504, 9.014, 11.185], [6.768, 1.248, 10.968], [1.488, 6.55, 9.003], [4.413, 1.73, 11.646], [9.558, 6.795, 14.654], [4.585, 3.934, 9.253], [5.327, 5.174, 9.909], [3.598, 0.368, 7.854], [8.024, 10.09, 8.598], [1.588, 8.014, 9.755], [4.935, 7.736, 12.215], [4.524, 2.376, 6.165], [1.084, 0.961, 5.933], [5.212, 10.276, 5.848], [9.383, 9.387, 6.045], [0.824, 2.774, 13.328], [8.766, 8.203, 12.381], [6.508, 4.653, 12.412], [1.238, 4.073, 6.031], [2.177, 0.593, 8.643], [4.113, 4.438, 7.822], [6.046, 10.347, 12.881], [6.049, 7.687, 5.834], [1.878, 9.471, 9.094], [2.629, 0.649, 5.452], [8.38, 9.466, 10.063], [7.577, 4.93, 11.237], [6.734, 9.429, 7.835], [9.28, 9.691, 7.65], [1.032, 0.646, 7.521], [7.713, 3.569, 10.285], [1.156, 5.347, 11.907], [0.176, 8.095, 10.548], [10.432, 10.447, 5.352], [4.257, 4.004, 6.264], [8.967, 5.251, 11.973], [10.215, 10.283, 11.912], [3.005, 2.295, 11.102], [2.197, 2.578, 12.449], [0.467, 5.274, 8.663], [5.442, 0.483, 11.543], [0.414, 1.367, 14.003], [10.181, 3.088, 12.2], [6.55, 6.152, 6.148], [6.037, 9.756, 23.558], [8.503, 8.337, 22.215], [3.488, 9.879, 23.671], [6.238, 2.55, 14.118], [9.568, 9.504, 14.5], [0.715, 1.134, 21.622], [3.02, 2.687, 17.93], [0.51, 9.907, 23.714], [10.339, 1.333, 23.361], [7.289, 10.037, 20.024], [0.707, 8.151, 21.678], [1.734, 10.143, 15.413], [10.106, 4.67, 23.228], [2.019, 2.867, 19.974], [6.325, 4.878, 15.179], [9.85, 10.432, 18.853], [4.828, 9.697, 19.383], [0.84, 4.811, 21.574], [3.599, 6.537, 23.598], [8.527, 4.485, 22.044], [6.202, 1.413, 19.622], [1.103, 2.996, 23.507], [8.972, 6.362, 23.689], [7.259, 9.941, 21.988], [9.989, 3.318, 19.555], [6.37, 1.053, 17.696], [5.908, 4.981, 21.546], [1.204, 9.941, 13.438], [6.067, 1.28, 21.752], [6.467, 8.133, 19.443], [4.742, 8.219, 23.109], [2.432, 2.992, 21.982], [10.855, 1.502, 19.517], [3.255, 8.246, 21.695], [2.144, 9.942, 22.064], [1.371, 4.005, 17.544], [4.794, 1.033, 23.362], [5.074, 10.009, 17.232], [1.955, 6.76, 19.867], [10.164, 8.012, 23.266], [0.912, 6.422, 23.57], [6.006, 8.243, 21.521], [3.332, 4.784, 21.754], [8.654, 4.102, 17.193], [6.32, 1.723, 24.369], [3.334, 8.336, 19.39], [4.626, 2.658, 19.412], [9.19, 2.942, 24.07], [7.468, 6.311, 22.171], [1.214, 4.784, 19.311], [8.578, 0.852, 22.64], [3.508, 8.492, 17.422], [4.862, 4.92, 23.263], [2.175, 8.159, 15.878], [7.308, 2.992, 19.771], [6.285, 4.884, 18.153], [0.624, 8.372, 17.191], [4.018, 2.997, 23.432], [1.914, 9.702, 19.995], [6.453, 8.507, 17.565], [7.745, 6.578, 20.067], [6.091, 6.749, 23.545], [3.272, 1.128, 21.84], [2.226, 6.446, 22.0], [8.429, 4.602, 19.027], [3.383, 4.809, 18.663], [6.55, 4.275, 24.049], [10.087, 5.897, 18.789], [5.49, 8.633, 13.973], [1.636, 8.049, 13.867], [5.079, 4.716, 19.641], [7.379, 2.79, 23.13], [3.7, 0.963, 17.117], [10.492, 5.205, 16.002], [7.275, 8.171, 14.466], [4.749, 9.872, 10.601], [10.516, 8.246, 19.279], [4.234, 4.323, 13.73], [6.95, 2.91, 16.386], [4.469, 5.578, 16.398], [4.22, 7.474, 14.966], [3.789, 1.53, 14.637], [10.319, 0.18, 16.511], [8.356, 0.97, 13.484], [8.549, 1.497, 15.589], [4.137, 3.372, 16.402], [2.214, 6.156, 15.852], [5.091, 10.131, 15.263], [4.825, 6.9, 19.531], [1.092, 3.911, 14.396], [2.99, 10.486, 13.043], [2.776, 6.095, 13.188]]}, "run_times": ["melt and quench of 2 cells with the learned potential PET-MAD, 64 runs (164 atoms): 2,066 to 4,894 s each on 4 vCPUs (AMD EPYC, Intel Xeon).", "r²SCAN relaxation in VASP, 127 runs (164 atoms): 2,316 to 6,812 s each on 16 vCPUs (AMD EPYC, Intel Xeon).", "HSE06 single point in VASP, 4 runs (164 atoms): 1,960 to 2,099 s each on 16 vCPUs (AMD EPYC)."]}